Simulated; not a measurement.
{"formula": "CaPdIrO6", "space_group": "P-31c", "property": "infrared spectrum", "method": {"name": "r²SCAN, from the harmonic vibrations at Γ and the Born charges, with those charges from Berry phases, and with the electronic permittivity in HSE06", "program": "dft", "known_error": "In our tests of r²SCAN on 200 measured infrared and Raman lines of 41 crystals, half of the frequencies were within 1.6% and nine in ten within 7%, soft ones worst, but no intensity was compared with a measurement; none of those tests was on a magnet."}, "notes": ["In our tests HSE06's electronic permittivity was 5% below the measured one in MnO, and 7 to 25% below PBEsol+U's in four oxides.", "By symmetry, the optical modes are 3A1g + 8Eg, seen in Raman spectra alone; 5A2u + 9Eu, seen in infrared spectra alone; and 4A1u + 5A2g, seen in neither.", "Only a few kinds of bond are examined in naming a mode's motion, so it may also stretch others.", "The lines are at their harmonic, transverse frequencies. Stability away from Γ wasn't calculated. Intensities are areas, averaged over directions and for a mole of the formula as it's written. A relative one has the largest as 100, and is null where symmetry forbids the line. Brackets give the direction of the field that is absorbed. Only the main shares of the kinetic energy are given.", "The values leave out spin–orbit coupling.", "The remaining notes are on the crystal's structure and ground state.", "The magnetic orders were compared without spin–orbit coupling, which is strong on Ir, and can change which is lowest.", "r²SCAN can choose the wrong magnetic order, or give one to a crystal that really has none."], "caution": "The crystal's structure or ground state is in some doubt; see the notes after the results.", "values": {"infrared_active_lines": 14, "strongest_line_cm-1": 508, "its_intensity_km_per_mol": 5362, "total_intensity_km_per_mol": 8840, "highest_polar_longitudinal_frequency_cm-1": 685, "lines": [{"frequency_cm-1": 64, "symmetry": "Eg", "relative_intensity": null, "raman_active": true, "kinetic_energy": "Ir 50%, Pd 27%, O 23%"}, {"frequency_cm-1": 88, "symmetry": "A2g", "relative_intensity": null, "raman_active": false, "kinetic_energy": "Ir 56%, O 23%, Pd 21%"}, {"frequency_cm-1": 161, "symmetry": "A2u (∥ c)", "relative_intensity": 5, "raman_active": false, "kinetic_energy": "O 45%, Ca 36%"}, {"frequency_cm-1": 173, "symmetry": "Eu (⊥ c)", "relative_intensity": 0, "raman_active": false, "kinetic_energy": "Ca 92%"}, {"frequency_cm-1": 184, "symmetry": "A2g", "relative_intensity": null, "raman_active": false, "kinetic_energy": "Pd 56%, Ir 34%"}, {"frequency_cm-1": 188, "symmetry": "A2u (∥ c)", "relative_intensity": 0, "raman_active": false, "kinetic_energy": "Ir 37%, Pd 36%"}, {"frequency_cm-1": 192, "symmetry": "Eu (⊥ c)", "relative_intensity": 5, "raman_active": false, "kinetic_energy": "Ca 89%"}, {"frequency_cm-1": 231, "symmetry": "Eu (⊥ c)", "relative_intensity": 0, "raman_active": false, "kinetic_energy": "O 86%"}, {"frequency_cm-1": 248, "symmetry": "Eg", "relative_intensity": null, "raman_active": true, "kinetic_energy": "O 80%"}, {"frequency_cm-1": 257, "symmetry": "A2g", "relative_intensity": null, "raman_active": false, "kinetic_energy": "O 91%"}, {"frequency_cm-1": 258, "symmetry": "A1u", "relative_intensity": null, "raman_active": false, "kinetic_energy": "Ca 97%"}, {"frequency_cm-1": 269, "symmetry": "A2u (∥ c)", "relative_intensity": 3, "raman_active": false, "kinetic_energy": "O 49%, Ca 40%"}, {"frequency_cm-1": 287, "symmetry": "Eu (⊥ c)", "relative_intensity": 2, "raman_active": false, "kinetic_energy": "Ir 36%, Pd 34%, O 24%"}, {"frequency_cm-1": 287, "symmetry": "Eg", "relative_intensity": null, "raman_active": true, "kinetic_energy": "O 34%, Pd 33%, Ir 33%"}, {"frequency_cm-1": 317, "symmetry": "Eu (⊥ c)", "relative_intensity": 2, "raman_active": false, "kinetic_energy": "O 86%"}, {"frequency_cm-1": 330, "symmetry": "Eg", "relative_intensity": null, "raman_active": true, "kinetic_energy": "O 90%"}, {"frequency_cm-1": 334, "symmetry": "A1u", "relative_intensity": null, "raman_active": false, "kinetic_energy": "O 100%"}, {"frequency_cm-1": 348, "symmetry": "A1g", "relative_intensity": null, "raman_active": true, "kinetic_energy": "O 100%"}, {"frequency_cm-1": 508, "symmetry": "Eu (⊥ c)", "relative_intensity": 100, "raman_active": false, "kinetic_energy": "O 83%", "motion": "stretches Pd–O"}, {"frequency_cm-1": 513, "symmetry": "Eg", "relative_intensity": null, "raman_active": true, "kinetic_energy": "O 84%", "motion": "stretches Pd–O"}, {"frequency_cm-1": 517, "symmetry": "A2g", "relative_intensity": null, "raman_active": false, "kinetic_energy": "O 91%", "motion": "stretches Pd–O"}, {"frequency_cm-1": 521, "symmetry": "A2u (∥ c)", "relative_intensity": 0, "raman_active": false, "kinetic_energy": "O 91%", "motion": "stretches Pd–O"}, {"frequency_cm-1": 541, "symmetry": "Eu (⊥ c)", "relative_intensity": 4, "raman_active": false, "kinetic_energy": "O 97%", "motion": "stretches Pd–O"}, {"frequency_cm-1": 542, "symmetry": "Eg", "relative_intensity": null, "raman_active": true, "kinetic_energy": "O 99%", "motion": "stretches Pd–O"}, {"frequency_cm-1": 569, "symmetry": "A1g", "relative_intensity": null, "raman_active": true, "kinetic_energy": "O 100%", "motion": "stretches Pd–O"}, {"frequency_cm-1": 570, "symmetry": "A1u", "relative_intensity": null, "raman_active": false, "kinetic_energy": "O 98%", "motion": "stretches Pd–O"}, {"frequency_cm-1": 579, "symmetry": "A2u (∥ c)", "relative_intensity": 18, "raman_active": false, "kinetic_energy": "O 81%", "motion": "stretches Ir–O"}, {"frequency_cm-1": 580, "symmetry": "Eu (⊥ c)", "relative_intensity": 0, "raman_active": false, "kinetic_energy": "O 98%", "motion": "stretches Ir–O"}, {"frequency_cm-1": 586, "symmetry": "Eg", "relative_intensity": null, "raman_active": true, "kinetic_energy": "O 98%", "motion": "stretches Ir–O"}, {"frequency_cm-1": 604, "symmetry": "Eu (⊥ c)", "relative_intensity": 25, "raman_active": false, "kinetic_energy": "O 93%", "motion": "stretches Ir–O"}, {"frequency_cm-1": 613, "symmetry": "Eg", "relative_intensity": null, "raman_active": true, "kinetic_energy": "O 93%", "motion": "stretches Ir–O"}, {"frequency_cm-1": 662, "symmetry": "A2g", "relative_intensity": null, "raman_active": false, "kinetic_energy": "O 84%", "motion": "stretches Ir–O"}, {"frequency_cm-1": 689, "symmetry": "A1u", "relative_intensity": null, "raman_active": false, "kinetic_energy": "O 99%", "motion": "stretches Ir–O"}, {"frequency_cm-1": 701, "symmetry": "A1g", "relative_intensity": null, "raman_active": true, "kinetic_energy": "O 100%", "motion": "stretches Ir–O"}]}, "structure": {"cell": {"a": 5.168, "c": 9.963}, "sites": [["Ca", "2b", 0, 0, 0], ["Pd", "2c", "1/3", "2/3", 0.25], ["Ir", "2d", "2/3", "1/3", 0.25], ["O", "12i", 0.0092, 0.3691, 0.6434]], "relaxed_in": "r²SCAN", "starting_structure": "a calculated one from the Alexandria database"}, "ground_state": {"method": "r²SCAN", "program": "dft", "energy_above_hull_meV_per_atom": 14, "magnetic_order": "antiferromagnetic"}, "notes_on_the_results": {"notes": ["The Born charges, as means over directions and each element's atoms, are 3.01 for Ca, 3.68 for Pd, 6.02 for Ir and −2.12 for O. A line's dipole needn't follow from the mean Born charges, since their principal values run from 2.57 to 3.88 for Ca, from 1.14 to 4.95 for Pd, from 3.61 to 7.22 for Ir and from −3.81 to −0.69 for O.", "The remaining notes are on the crystal's structure and ground state.", "Without a U, the gap in r²SCAN of a compound with moments on an open d shell can be several times too narrow."]}, "run_times": {"this_property": ["r²SCAN finite-difference Γ-point phonons with their ground state (18 atoms, 144 k-points, spin-polarised): 9.4 min on 16 vCPUs (Intel Xeon).", "r²SCAN single point with Berry-phase polarisation, 10 runs (18 atoms, 196 k-points, spin-polarised): 13 to 61 s each on 16 vCPUs (Intel Xeon), summing to 7.5 min.", "HSE06 single point (18 atoms, 48 k-points, spin-polarised): 84 s on 16 vCPUs (Intel Xeon).", "HSE06 DFPT permittivity and Born charges with their ground state (18 atoms, 48 k-points, further k-points of its own for the field's response, spin-polarised): 6.0 min on 32 vCPUs (Intel Xeon).", "Together these used 8.1 vCPU-hours."]}}